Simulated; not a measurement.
{"formula": "Ag2IrF7", "space_group": "C2/c", "property": "electric field gradients and quadrupole couplings", "method": {"name": "r²SCAN", "program": "dft", "known_error": "These runs use's own PAW data, which differ from the ground state's."}, "notes": ["The gradients are for atoms at rest. Vzz is the tensor's principal value of largest size. A coupling is the size of eQVzz/h, for the isotope's tabulated quadrupole moment Q (Stone, IAEA, INDC(NDS)-0833, 2021). A site's number counts its element's sites in the structure's order.", "Spin–orbit coupling is left out, which can move the gradients at and beside Ir. In our tests it moved some heavy elements' by next to nothing, and Bi's in Bi₂Se₃ by over half.", "The remaining notes are on the crystal's structure and ground state.", "r²SCAN puts Cu's and Ag's filled d levels too high, so such a compound's gap is typically 1 to 2 eV too narrow, and can close."], "caution": "Some of these results are doubtful; see the notes after them.", "values": {"sites": {"Ag": {"Vzz_1e21_V_per_m2": 4.91, "asymmetry": 0.82}, "Ir": {"Vzz_1e21_V_per_m2": -52.3, "asymmetry": 0.18, "Vzz_axis": "at 90° to its shortest bond (to F)", "isotope": "191Ir", "quadrupole_coupling_size_MHz": 1031, "highest_NQR_line_MHz": 518}, "F1": {"Vzz_1e21_V_per_m2": 18.8, "asymmetry": 0.38}, "F2": {"Vzz_1e21_V_per_m2": 19.7, "asymmetry": 0.18}, "F3": {"Vzz_1e21_V_per_m2": 23.8, "asymmetry": 0.13}, "F4": {"Vzz_1e21_V_per_m2": 21.4, "asymmetry": 0.31}}}, "structure": {"cell": {"a": 13.072, "b": 6.235, "c": 9.018, "beta": 131.13}, "sites": [["Ag", "8f", 0.1931, 0.0799, 0.2747], ["Ir", "4e", 0, 0.6238, 0.25], ["F", "4e", 0, 0.9335, 0.25], ["F", "8f", 0.0944, 0.3537, 0.0314], ["F", "8f", 0.1178, 0.3688, 0.361], ["F", "8f", 0.1594, 0.3005, 0.7852]], "relaxed_in": "r²SCAN", "starting_structure": "a calculated one from the Alexandria database"}, "ground_state": {"method": "r²SCAN", "program": "dft", "energy_above_hull_meV_per_atom": 70, "magnetic_order": "none"}, "notes_on_the_results": {"notes": ["By Löwdin's projections in the DFT code, Ir's d orbitals hold 6.50 electrons, and dxy + dx²−y² − (dxz + dyz)/2 − dz² is −0.70, with z along the axis of Vzz. These counts move charge from anions to cations, so they compare only between sites with like neighbours, and to about 0.03 electron. A positive imbalance makes Vzz more positive, but uneven p orbitals, which aren't counted, often outweigh it.", "The gradient at Ir is less sure than the known error says.", "Where the asymmetry is near 1, Vzz's sign and axis say little."]}, "run_times": {"this_property": ["r²SCAN single point with electric field gradients (20 atoms, 144 k-points): 62 s on 4 vCPUs (Intel Xeon).", "r²SCAN single point (20 atoms, 144 k-points): 14 s on 16 vCPUs (AMD EPYC).", "Together these used 7.9 vCPU-minutes."]}}